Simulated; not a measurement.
{"formula": "La3CrIn3Ge2", "space_group": "P-62m", "property": "magnetic ground state among collinear orders", "method": {"name": "r²SCAN", "program": "dft", "known_error": "On metals of V to Ni other than oxides and halides in our tests, it told rightly whether a magnet has a net moment or is an antiferromagnet in 82 of 96, made strong magnets' net moments 14% too large on average, and gave moments to 13 of 22 that have no magnetic order. Its competing phases and elements may have used any of our builds. Put on one zero, their energies agreed within 0.13 meV per atom in nine of ten, but about one magnetic run in fifty ended in another state."}, "notes": ["The moments are spins alone, and a site's is that within a sphere whose radius is about 0.4 of its atom's shortest bond.", "r²SCAN puts the magnetic metals Cr, Fe and Co too low in energy beside many of their compounds, so one that has been made can seem unstable, most of all where that element is among its competing phases.", "Plain r²SCAN's moments in the antiferromagnetic metals that we tested were about right where the measured ones are large, but 1 to 2 μB too high where those are about 2 μB or less. Plain r²SCAN also gives moments, small or large, to many metals that have no magnetic order."], "caution": "Some of these results are doubtful; see the notes after them.", "structure": {"cell": {"a": 7.613, "c": 4.532}, "sites": [["La", "3f", 0.4086, 0, 0], ["Cr", "1a", 0, 0, 0], ["In", "3g", 0.7575, 0, 0.5], ["Ge", "2d", "1/3", "2/3", 0.5]], "relaxed_in": "r²SCAN", "starting_structure": "a calculated one from the Alexandria database"}, "values": {"magnetic_order": "antiferromagnetic", "kind_of_order_is_decided_in_this_method": true, "net_moment_μB_per_formula_unit": 0.0, "site_moments_μB": {"La": [0.03, -0.03], "Cr": [3.64, -3.64]}, "list_of_orders": [{"order": "the ground state's order (spins opposed in all of the Cr–Cr pairs at 4.51 Å and none at 7.62 Å)", "energy_meV_per_magnetic_atom": -25}, {"order": "parallel spins", "energy_meV_per_magnetic_atom": 0}, {"order": "spins opposed in all of the Cr–Cr pairs at 4.51 Å and 2/3 at 7.62 Å", "energy_meV_per_magnetic_atom": 12.2}, {"order": "spins opposed in none of the Cr–Cr pairs at 4.51 Å and 2/3 at 7.62 Å", "energy_meV_per_magnetic_atom": 23}]}, "ground_state": {"method": "r²SCAN", "program": "dft", "energy_above_hull_meV_per_atom": 23}, "notes_on_the_results": {"notes": ["By their coarse meshes of k-points, the list's energies can be several meV off.", "Spins are opposed in all of the Cr–Cr pairs at 4.53 Å. The spins form alternating (001) layers, 4.5 Å apart.", "This is the lowest state found from four collinear starts. The list's distances and energies, per Cr, are from rougher runs with fewer k-points, on the structure relaxed from parallel spins. With the two compared states relaxed and with the full k-points, this state lies 29 meV per Cr below parallel spins."]}}